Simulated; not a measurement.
{"formula": "YCo2AsN", "space_group": "Cmcm", "property": "magnetic ground state among collinear orders", "method": {"name": "r²SCAN", "program": "dft", "known_error": "On metals of V to Ni other than oxides and halides in our tests, it told rightly whether a magnet has a net moment or is an antiferromagnet in 82 of 96, made strong magnets' net moments 14% too large on average, and gave moments to 13 of 22 that have no magnetic order. Its competing phases and elements may have used any of our builds. Put on one zero, their energies agreed within 0.13 meV per atom in nine of ten, but about one magnetic run in fifty ended in another state."}, "notes": ["The moments are spins alone, and a site's is that within a sphere whose radius is about 0.4 of its atom's shortest bond.", "Plain r²SCAN's moments in the antiferromagnetic metals that we tested were about right where the measured ones are large, but 1 to 2 μB too high where those are about 2 μB or less. Plain r²SCAN also gives moments, small or large, to many metals that have no magnetic order.", "r²SCAN puts the magnetic metals Cr, Fe and Co too low in energy beside many of their compounds, so this crystal's energy above the hull may be too high."], "caution": "Some of these results are doubtful; see the notes after them.", "values": {"magnetic_order": "antiferromagnetic", "kind_of_order_is_decided_in_this_method": true, "net_moment_μB_per_formula_unit": 0.0, "site_moments_μB": {"Co": [1.1, -1.1], "N": [0.18, -0.18]}, "list_of_orders": [{"order": "the ground state's order (spins opposed in 1/3 of the Co–Co pairs at 2.70 Å, none at 3.55 Å and none at 3.66 Å)", "energy_meV_per_magnetic_atom": -14.8}, {"order": "parallel spins", "energy_meV_per_magnetic_atom": 0}, {"order": "spins opposed in 1/3 of the Co–Co pairs at 2.70 Å, all at 3.55 Å and none at 3.66 Å", "energy_meV_per_magnetic_atom": 0.3}, {"order": "spins opposed in 2/3 of the Co–Co pairs at 2.70 Å, all at 3.55 Å and none at 3.66 Å", "energy_meV_per_magnetic_atom": 7.9}, {"order": "spins opposed in 1/3 of the Co–Co pairs at 2.70 Å, none at 3.55 Å and all at 3.66 Å", "energy_meV_per_magnetic_atom": 48}]}, "structure": {"cell": {"a": 3.537, "b": 11.062, "c": 6.804}, "sites": [["Y", "4c", 0, 0.4643, 0.25], ["Co", "8f", 0, 0.1633, 0.0503], ["As", "4c", 0, 0.735, 0.25], ["N", "4a", 0, 0, 0]], "relaxed_in": "r²SCAN", "starting_structure": "a guess, made by putting other elements into another crystal's structure, and relaxing or resizing it with learned potentials"}, "ground_state": {"method": "r²SCAN", "program": "dft", "energy_above_hull_meV_per_atom": 83}, "notes_on_the_results": {"notes": ["By their coarse meshes of k-points, the list's energies can be several meV off.", "Spins are parallel out to 2.70 Å, and opposed in all of the Co–Co pairs at 2.72 Å and in none at 3.54 Å. The pairs that N bridges at over 140° are Co–N–Co at 3.68 Å (180°), all parallel.", "This is the lowest state found from 14 collinear starts. The list's distances and energies, per Co, are from rougher runs with fewer k-points, on the structure relaxed from parallel spins. With the two compared states relaxed and with the full k-points, this state lies 16.8 meV per Co below parallel spins. The list leaves out further states, from +31 up."]}}